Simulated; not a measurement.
{"formula": "Dy3Ni6Si2", "space_group": "Im-3m", "property": "electron–phonon coupling and superconductivity", "method": {"name": "An attempt at harmonic phonons and their coupling to the electrons by linear response in r²SCAN, without spin–orbit coupling, and then at the isotropic Eliashberg equations, with an assumed μ* of 0.13, the conventional value (arXiv:cond-mat/9604124), which we take at the phonons' root mean square energy", "program": "our DFT code"}, "notes": ["Our DFT code relaxed the crystal again in r²SCAN, where its volume is the same. Linear response gave its harmonic phonons and their coupling to the electrons, on a mesh that stands for a supercell 15 Å wide. The electrons' smearing of 0.4 eV, with which the phonons were calculated, can hide a weak charge-density wave. For the sums over the Fermi surface, the phonons and their coupling were interpolated onto a much denser mesh.", "The 4f moments of Dy, which would break the pairs and could remove any transition, are left out.", "The remaining notes are on the crystal's structure and ground state.", "Dy is calculated as trivalent, with its 4f electrons held in the core, so their moment and levels are left out. Its PAW file is pslibrary's, regenerated with an added f projector that was set by agreement with VASP."], "caution": "Some of these results are doubtful; see the notes after them.", "structure": {"cell": {"a": 8.7}, "sites": [["Dy", "12e", 0.2872, 0, 0], ["Ni", "24h", 0, 0.3301, 0.3301], ["Si", "8c", 0.25, 0.25, 0.25]], "relaxed_in": "r²SCAN", "starting_structure": "a calculated one from the Materials Project"}, "values": {"electron_phonon_coupling_lambda": null, "superconducting_temperature_without_4f_moments_K": null}, "ground_state": {"method": "r²SCAN", "program": "our DFT code", "energy_above_hull_meV_per_atom": 0, "magnetic_order_without_4f_moments": "none"}, "notes_on_the_results": {"notes": ["No value is given. It is a semimetal or a poor metal, with a plasma energy of 1.2 eV in r²SCAN, whose few carriers depend too much on the functional and the mesh.", "The run's numbers follow all the same. They may be far off.", "Coupling: λ = 0.10, with 0.17 states per eV per atom at r²SCAN's Fermi level. The density of states is averaged over much less than 0.1 eV, and a mean over that range differs from it. The phonons that couple have a logarithmic mean of 16.5 meV and a root mean square of 19.0 meV, so λ⟨ω²⟩ = 36 meV². That product goes inversely as the mass of the atoms that move, so it weighs light atoms most, and compares the strength of scattering only between crystals of like masses. The highest phonon is 43.7 meV.", "Phonons under 15.6 meV give half of λ. By wavevector, the 26% of the zone that couples most strongly gives half. The three lowest of the 66 branches give 5%. By the atoms that move, Dy gives 0.04, Ni gives 0.05 and Si gives 0.01.", "Transition: the isotropic Eliashberg equations give none down to 0.1 K with an assumed repulsion of μ* = 0.13, or even 0.10.", "The coupling makes the electrons 1 + λ = 1.10 times as heavy, and with that their heat capacity over the temperature is γ = 4.70 mJ/(mol K²) per formula unit. The bands alone give a plasma energy of E = 1.2 eV and a Fermi speed of v = 0.22 × 10⁶ m/s, in the mean over directions. With no isotropic transition, no gap, penetration depth or coherence length is given.", "With an eighth of the points on the mesh for the Fermi surface, λ comes out within 1%. The density of states on the mesh for the Fermi surface is 6% below the converged one, so λ is probably about as much too low. The figure that is given for the states at the Fermi level is the converged one, and not the mesh's. The phonons' own mesh wasn't refined."], "on_the_method": {"known_error": "In our tests on 39 superconductors it gave 0.3 to 5.5 times the measured transition temperature, and typically 1.3 times, on 20 its λ was typically 1.5 times the value inferred from experiment, and a few metals that hardly superconduct, or don't, got transitions of up to 12 K, but no crystal in those tests has 4f moments. Those runs had passed the checks that this one failed."}}, "run_times": {"this_property": ["Our DFT code, r²SCAN single point, 2 runs (22 atoms): 11 s (3×3×3 k-mesh) and 38 s (7×7×7 k-mesh) on 4 vCPUs (Intel Xeon).", "Our DFT code, r²SCAN relaxation (22 atoms, 5×5×5 k-mesh, 4 steps): 14 s on 16 vCPUs (Intel Xeon).", "Our DFT code, r²SCAN DFPT electron–phonon coupling with its ground state, Boltzmann resistivity and Eliashberg equations (22 atoms, 4×4×4 k-mesh, 2×2×2 q-mesh, 12×12×12 fine k- and q-mesh): 33 min on 60 vCPUs (Intel Xeon).", "Together these used 34 vCPU-hours."]}}